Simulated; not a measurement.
{"formula": "Pt3Ga4", "space_group": "C2/m", "property": "orbital make-up of the electronic states", "method": {"name": "r²SCAN, with Löwdin's projections of the states", "program": "our DFT code", "known_error": "In our tests on 61 crystals, our DFT code and VASP agreed within 0.05 eV on a centre and 1 point on a share nine times in ten, but another choice of orbitals often changes a share by 10 to 60% of itself, and typically moves a centre by 0.1 eV, or by 0.3 for an early metal's d and 0.7 for a metal's p."}, "notes": ["Our DFT code projects the states on free atoms' orbitals, made orthogonal by Löwdin's method, and our own script averages over energy, so counts and shares are approximate.", "A shell's centre is the mean energy of the middle 80% of its filled states, over all its element's atoms, and its marks are the means around their 10% and 90% points. Its count includes its share of the bonds, so a formally empty shell has one too.", "Energies are from the Fermi level, and states are counted down to −12 eV, or −17 for Ga 4s and Ga 4p. A shell may have gaps between its marks, so its centre is a mean and needn't be a level. Weight in a distant band can pull a mark far out, and the centre too.", "Densities of states are of both spins, and are converged to about 5%, except beside narrow peaks and in dips. Those at the Fermi level are averaged over about 0.1 eV, so beside a steep edge they take in its tail.", "The rest of the states lies in shells that aren't named, such as most elements' outer s, or in no orbital, as between the atoms. Most metals' empty p shells aren't projected on, so their neighbours' counts and shares take in part of that weight.", "These states are calculated without spin–orbit coupling, which would split Pt 5d."], "structure": {"cell": {"a": 12.243, "b": 3.644, "c": 6.153, "beta": 113.46}, "sites": [["Pt", "2a", 0, 0, 0], ["Pt", "4i", 0.2499, 0, 0.3041], ["Ga", "4i", 0.1559, 0, 0.8337], ["Ga", "4i", 0.4118, 0, 0.6994]], "relaxed_in": "r²SCAN", "starting_structure": "a calculated one from the Alexandria database"}, "values": {"filled_shells": {"Pt 5d": {"electrons_per_atom": 9.0, "centre_eV": -3.67, "lower_mark_eV": -5.7, "upper_mark_eV": -2.0}, "Ga 4s": {"electrons_per_atom": 1.2, "centre_eV": -6.31, "lower_mark_eV": -9.1, "upper_mark_eV": -1.5}, "Ga 4p": {"electrons_per_atom": 1.9, "centre_eV": -3.74, "lower_mark_eV": -8.0, "upper_mark_eV": -0.6}}, "states_at_the_fermi_level_per_eV_per_atom": 0.35, "mean_states_per_eV_per_atom_in_ranges_from_the_fermi_level": {"−1.5 to 0 eV": 0.35, "−0.3 to 0 eV": 0.31, "0 to 0.3 eV": 0.35, "0 to 1.5 eV": 0.27}, "shares_at_the_fermi_level_percent": {"Ga 4p": 59, "Pt 5d": 23, "Ga 4s": 11, "the rest": 8}, "states_at_the_fermi_level_per_eV_per_atom_of_its_element": {"Pt 5d": 0.18, "Ga 4s": 0.066, "Ga 4p": 0.36}}, "ground_state": {"method": "r²SCAN", "program": "our DFT code", "energy_above_hull_meV_per_atom": 97, "magnetic_order": "none"}, "notes_on_the_results": {"notes": ["Within 1.5 eV of the Fermi level the density of states, per eV and atom and averaged over about 0.1 eV, is highest (0.44) at −0.80 eV. Within 1.5 eV of the Fermi level it is lowest (0.18) at +1.30 eV."]}, "run_times": {"this_property": ["Our DFT code, r²SCAN single point with density of states (7 atoms, 700 k-points, 4,332-point k-mesh for the density of states): 44 s on 16 vCPUs (Intel Xeon)."]}}